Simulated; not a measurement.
{"formula": "ScNi6P4", "space_group": "P-6m2", "property": "Bader charges", "method": {"name": "r²SCAN, with Bader's analysis of the density", "program": "our DFT code", "known_error": "In our tests on over 100 crystals, our DFT code's and VASP's mean charges of an element differed by 0.01 e in the median, and by about 0.3 e at most, in perchlorates, where our DFT code's match a calculation with all the electrons."}, "notes": ["Sites are numbered by element in the order of the structure's list, and are given only where an element's atoms differ by 0.05 e or more.", "A Bader charge is not an oxidation state: in a salt it's usually smaller, and in an alloy it also counts how the atoms share the space.", "Our own script averages the atoms' charges, and gives any maximum of the density on a bond between two like atoms of a non-metal or metalloid to those atoms.", "Electrons between the atoms, as in an electride, count as an atom's unless the density has a maximum there."], "structure": {"cell": {"a": 6.554, "c": 3.491}, "sites": [["Sc", "1a", 0, 0, 0], ["Ni", "3j", 0.5366, 0.4634, 0], ["Ni", "3k", 0.2004, 0.7996, 0.5], ["P", "1c", "1/3", "2/3", 0], ["P", "3k", 0.8156, 0.1844, 0.5]], "relaxed_in": "r²SCAN", "starting_structure": "a calculated one from the Alexandria database"}, "values": {"mean_charges_e": {"Sc": 1.62, "Ni": 0.14, "P": -0.61}, "charges_of_unlike_sites_e": {"Ni1": 0.24, "Ni2": 0.04, "P1": -0.55, "P2": -0.63}, "mean_basin_volumes_Å3": {"Sc": 10.1, "Ni": 10.3, "P": 14.5}}, "ground_state": {"method": "r²SCAN", "program": "our DFT code", "energy_above_hull_meV_per_atom": 57, "magnetic_order": "none"}, "run_times": {"this_property": ["Our DFT code, r²SCAN single point with Bader charges (11 atoms, 896 k-points): 67 s on 4 vCPUs (AMD EPYC)."]}}